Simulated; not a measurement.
{"formula": "ZnCoSnF6", "space_group": "P312", "property": "orbital make-up of the electronic states", "method": {"name": "r²SCAN+U (U = 2.3 eV on Co), with Löwdin's projections of the states", "program": "our DFT code", "known_error": "In our tests on eleven compounds of Cr to Ni, VASP's U, which acts on other orbitals than our DFT code's, gave the d states 1 to 9 points more of the valence edge, in one made the lowest empty state another band's, and moved the d states' centre up by up to 0.4 eV and the anion's p down by up to 0.6 in the five where those were compared, while another choice of orbitals often changes a share by 10 to 60% of itself."}, "notes": ["Our DFT code projects the states on free atoms' orbitals, made orthogonal by Löwdin's method, and our own script averages over energy, so counts and shares are approximate.", "A shell's centre is the mean energy of the middle 80% of its filled states, over all its element's atoms, and its marks are the means around their 10% and 90% points. Its count includes its share of the bonds, so a formally empty shell has one too.", "What a shell has below the lowest energy that is counted, as in the 2s bands of N, O and F, is left out, so its count can be short.", "In our tests against measurement (in arXiv:1505.05245 and arXiv:2007.11150), r²SCAN put the d states of Zn and Cd 1.6 to 3.2 eV too high.", "Energies are from the valence-band top, and states are counted down to −12 eV, or −17 for Zn 3d and Sn 5s. A shell may have gaps between its marks, so its centre is a mean and needn't be a level. Weight in a distant band can pull a mark far out, and the centre too.", "The U lowers the filled states of the shell that it acts on and raises the empty ones, so these figures depend on its size.", "The shares of the highest filled and the lowest empty state are means over any states that are degenerate with them. Those within 0.3 eV can differ, since a flatter band nearby can outweigh that state.", "The rest of the states lies in shells that aren't named, such as most elements' outer s, or in no orbital, as between the atoms. Most metals' empty p shells aren't projected on, so their neighbours' counts and shares take in part of that weight.", "These states are calculated without spin–orbit coupling, which would split Sn 5p.", "The remaining notes are on the crystal's structure and ground state.", "In our tests on five chlorides and bromides, the gap in r²SCAN with a U was up to 1.5 eV too narrow. We have tested no fluoride, whose gap may be several eV too narrow.", "r²SCAN+U can choose the wrong magnetic order, or give one to a crystal that really has none."], "caution": "The crystal's structure or ground state is in some doubt; see the notes after the results.", "structure": {"cell": {"a": 5.366, "c": 5.081}, "sites": [["Zn", "1a", 0, 0, 0], ["Co", "1c", "1/3", "2/3", 0], ["Sn", "1f", "2/3", "1/3", 0.5], ["F", "6l", 0.0252, 0.3317, 0.7851]], "relaxed_in": "r²SCAN+U (U = 2.3 eV on Co)", "starting_structure": "a calculated one from the Alexandria database"}, "values": {"filled_shells": {"Zn 3d": {"electrons_per_atom": 10.0, "centre_eV": -4.61, "lower_mark_eV": -6.2, "upper_mark_eV": -2.6}, "Co 3d": {"electrons_per_atom": 7.1, "centre_eV": -2.62, "lower_mark_eV": -5.9, "upper_mark_eV": -0.6}, "Sn 5s": {"electrons_per_atom": 1.9, "centre_eV": -3.31, "lower_mark_eV": -7.3, "upper_mark_eV": -0.3}, "Sn 5p": {"electrons_per_atom": 0.6, "centre_eV": -4.96, "lower_mark_eV": -6.4, "upper_mark_eV": -2.5}, "F 2p": {"electrons_per_atom": 5.7, "centre_eV": -4.45, "lower_mark_eV": -6.3, "upper_mark_eV": -2.5}}, "shares_within_0.3_eV_of_the_valence_band_top_percent": {"F 2p": 38, "Sn 5s": 35, "Co 3d": 23, "Zn 3d": 1, "the rest": 2}, "shares_within_0.3_eV_of_the_conduction_band_bottom_percent": {"Co 3d": 95, "F 2p": 2, "Sn 5p": 1, "the rest": 2}, "shares_of_the_highest_filled_state_percent": {"F 2p": 44, "Sn 5s": 41, "Co 3d": 12, "Zn 3d": 2, "the rest": 1}, "shares_of_the_lowest_empty_state_percent": {"Co 3d": 76, "Sn 5p": 11, "F 2p": 1, "the rest": 11}}, "ground_state": {"method": "r²SCAN+U", "program": "our DFT code", "energy_above_hull_meV_per_atom": 54, "magnetic_order": "antiferromagnetic", "kind_of_order_is_decided_in_this_method": false}, "notes_on_the_results": {"notes": ["The remaining notes are on the crystal's structure and ground state.", "The magnetic order is undecided, since the lowest states are too close to rank with confidence.", "The gap depends on the order: in r²SCAN+U and on the same k-points, another state, with a net moment of 3.0 μB per formula unit, has a gap that is 0.09 eV narrower.", "The electrons with a U may settle in several states, and this is the lowest that a search found in this cell."]}, "run_times": {"this_property": ["Our DFT code, r²SCAN+U single point with density of states (18 atoms, 96 k-points, 768-point k-mesh for the density of states, spin-polarised): 70 s on 16 vCPUs (AMD EPYC)."]}}